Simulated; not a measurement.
{"formula": "Ba3Ta2O8", "space_group": "R-3m", "property": "dielectric response", "method": {"name": "r²SCAN perturbation theory, at 0 K", "program": "dft", "known_error": "In our tests against measurements, in r²SCAN, electronic permittivities under 5, in transition metals' compounds, were typically 10% off (4 crystals)."}, "notes": ["The indices and the reflectance, at normal incidence, hold well below the gap and above the vibrations, and the polarisability is by Clausius and Mossotti's relation. A single permittivity is a mean over directions, and the single index and the reflectance follow from the mean electronic permittivity. The principal indices are listed lowest first, and the birefringence is their spread.", "Tensors have x along a and y in the plane of a and b, and a Born tensor is that of the atom at its site's listed position, with a row for each direction of the field. An element's sites are numbered in the structure's order.", "The listed frequencies are harmonic, at Γ and transverse, with each degenerate set given once, and a negative one is imaginary. Stability away from Γ wasn't calculated.", "The values leave out spin–orbit coupling.", "The remaining notes are on the crystal's structure and ground state.", "In a wide-gap oxide of Ti, V, Nb, Ta, Mo or W, the gap in r²SCAN is typically 0 to 15% below the measured edge of absorption, by our tests."], "values": {"static_permittivity": null, "electronic_permittivity": 3.46, "ionic_permittivity": null, "refractive_index": 1.86, "principal_refractive_indices": [1.85, 1.85, 1.881], "birefringence": 0.031, "reflectance_below_the_gap": 0.09, "electronic_polarisability_Å3_per_formula_unit": 24.4, "static_permittivity_tensor": null, "electronic_permittivity_tensor": [[3.42, 0, 0], [0, 3.42, 0], [0, 0, 3.54]], "born_charges_e": [{"site": "Ba1", "mean": 2.74, "tensor": [[2.75, 0, 0], [0, 2.75, 0], [0, 0, 2.72]]}, {"site": "Ba2", "mean": 2.95, "tensor": [[2.65, 0, 0], [0, 2.65, 0], [0, 0, 3.55]]}, {"site": "Ta", "mean": 3.67, "tensor": [[3.6, 0, 0], [0, 3.6, 0], [0, 0, 3.81]]}, {"site": "O1", "mean": -1.94, "tensor": [[-1.14, 0, 0], [0, -1.14, 0], [0, 0, -3.54]]}, {"site": "O2", "mean": -2.02, "tensor": [[-2.58, 0.73, 0.51], [0.73, -1.74, -0.29], [0.54, -0.31, -1.73]]}], "infrared_active_frequencies_cm-1": [-15, 72, 117, 146, 151, 253, 291, 324, 717, 749, 879], "permittivity_that_each_adds": null, "other_optical_frequencies_cm-1": [-47, 57, 78, 90, 95, 138, 143, 287, 306, 381, 714, 749, 875], "highest_polar_longitudinal_frequency_cm-1": 885}, "structure": {"cell": {"a": 6.073, "c": 21.344}, "sites": [["Ba", "3a", 0, 0, 0], ["Ba", "6c", 0, 0, 0.199], ["Ta", "6c", 0, 0, 0.4055], ["O", "6c", 0, 0, 0.3193], ["O", "18h", 0.1662, 0.8338, 0.5656]], "relaxed_in": "r²SCAN", "starting_structure": "a calculated one, made by putting other elements into a structure from the Materials Project or the Crystallography Open Database and relaxing it with the learned potential PET-OMat"}, "ground_state": {"method": "r²SCAN", "program": "dft", "energy_above_hull_meV_per_atom": 51, "magnetic_order": "none"}, "notes_on_the_results": {"notes": ["The static permittivity is too unsure to count as a result. A vibration at Γ is imaginary, at 47i cm⁻¹, so in r²SCAN the crystal would distort, unless zero-point motion or heat holds it. The ions' response holds only at a minimum. Moving the atoms along the vibration at 47i cm⁻¹ would lower the space group to R-3. From the electrons and the real vibrations alone, the static permittivity would be 18.8 in the plane of a and b and 9.71 along c, with a mean of 15.7.", "The lowest optical vibration's kinetic energy is 100% O, and the highest one's 100% O.", "By site, the lowest vibration's kinetic energy is 100% O2.", "The structure's symmetry forbids piezoelectricity."]}, "run_times": {"this_property": ["r²SCAN DFPT Γ-point phonons, permittivity and Born charges with their ground state (13 atoms, 50 k-points, further k-points of its own for the field's response): 28 s on 16 vCPUs (AMD EPYC)."]}}